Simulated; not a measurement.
{"subject": "Diffusion of one Cu adatom at a close-packed step, with Si in every second site of its edge, of Cu(100)", "series": ["Cu adatoms at a close-packed step of Cu(100), with a solute in its edge, in which the solute changes"], "substrate": "The cell has Cu₇₈Si₂ and one adatom, in 10.07 × 11.54 Å at 84°, and is 22.9 Å high. It was cut from the fcc crystal (a = 3.561 Å in r²SCAN+rVV10), with close-packed rows along x, and its lowest 40 atoms are held. The slab is the vicinal (9 1 1) face, whose straight steps have no kinks and lie only four or five rows apart. The added element's arrangement is a chosen model, and wasn't compared with others, such as mixed, clustered or misfitted ones. The clean slab was relaxed in each semilocal method, also from one random shake, which found nothing lower by over 0.02 eV. No other reconstruction was tried, whatever the real face does.", "method": {"r²SCAN+rVV10": "Plane-wave PAW in the DFT code, with a cutoff of 450 eV (the middle of a smooth one), 3 × 3 k-points centred on Γ, Gaussian smearing of 0.15 eV extrapolated to zero, and a dipole correction. Sites and saddles were run without spin, unless a test of each found a lower magnetic state. Each site and saddle is converged to 0.03 eV/Å on DFT's own forces, and each saddle's DFT curvature along its path is negative or nearly zero, unless a doubt says otherwise. Forces had an SCF tolerance of 1e-6 eV an atom, which is looser than the default. Each energy had the default, and the program's search for lower electronic states.", "PBEsol": "Converged in the same way at its own lattice constant (+0.1%), with a cutoff of 420 eV. Its points began at r²SCAN+rVV10's, and it had no search of its own for other sites or paths.", "RPBE": "Converged in the same way at its own lattice constant (+3.2%), with a cutoff of 420 eV. Its points began at r²SCAN+rVV10's, and it had no search of its own for other sites or paths.", "search": "The learned potential PET-MAD-S v1.6.0, corrected to this case's 44 r²SCAN+rVV10 points, proposed the structures. From 35 unlike places it found 8 sites and traced 14 paths between sites, and 4 exchanges with one surface atom, of which DFT followed the lowest if it came within about 0.6 eV of the hops. Every energy here is DFT's, but which sites a saddle joins, and the stability of each point in other directions, rest on that corrected potential.", "left_out": "The energies have no zero-point or thermal part, and no spin–orbit coupling. The cell is neutral, and the surface has no defects but those named."}, "known_errors": ["Against 5 measured barriers along steps, r²SCAN+rVV10's median error is 35% (0.27 eV), and against 10 measured Ehrlich–Schwoebel barriers it is 0.15 eV (120% of their mean size), with 0.68 eV the worst. PBEsol's are 39% and 136%, and RPBE's 30% and 98%. Always guessing the median measured value would err by 18% and 0.05 eV (44%), so both miss our marks. It was noticed afterwards that one measured descent probably counts from a trap at the step's brink. Counted so, r²SCAN+rVV10's median error falls to 0.10 eV (85%), which still misses. Real steps have kinks, at which descent can be easier. On flat faces, mostly of metals, r²SCAN+rVV10's barriers have a median error of 26% against 87 measurements, which misses our mark of 20%.", "Against 26 measured adsorption energies of metal atoms, nearly all on metals, r²SCAN+rVV10's median error is 26% (0.53 eV; always guessing the measured median gives 15%), and it binds too strongly in 21. That misses our mark of 10%.", "A harder search from other starts, begun on another potential, was made for 7 random cases of this sort (1 slower one had not ended, and may do worse). It changed none of 27 barriers by over 0.03 eV, and 1 more had a value in only one of the searches. Rearranged structures are only met by chance, and it met one over 0.1 eV below the usual search's lowest in none of those cases.", "In 4 random cases at steps, one more layer with a finer k-mesh and more vacuum changed barriers by a mean of 0.02 eV (4% of their mean size) and at most 0.05 eV, and adsorption energies by a mean of 0.01 eV (1% or less of their mean size) and at most 0.01 eV. It changed one case's Ehrlich–Schwoebel barriers by more, from +0.09 to -0.06 eV by a hop, and from -0.07 to -0.16 by exchange. Wider terraces weren't tried. "], "meanings": "An adsorption energy is from the clean slab and the free atom, and is negative where the atom binds. The terrace's hop runs along the step, between the first and second rows behind the edge's own. A barrier for descending counts from the lowest site at the brink, or from the terrace's if the brink has none. An Ehrlich–Schwoebel barrier is the descent's saddle less that of the terrace's hop. In an exchange the adatom takes the place of an atom of the edge, and pushes it out to the step's foot. Exchange on the terrace and along the foot isn't covered, though on some (100) faces it is the terrace's easier move.", "energies_eV": {"barrier for hopping on the terrace": {"r²SCAN+rVV10": 0.635, "PBEsol": 0.644, "RPBE": 0.52}, "barrier for hopping along the step's foot": {"r²SCAN+rVV10": 0.43, "PBEsol": 0.417, "RPBE": 0.373}, "barrier for descending by a hop": {"r²SCAN+rVV10": 0.666, "PBEsol": 0.659, "RPBE": 0.448}, "Ehrlich–Schwoebel barrier, by a hop": {"r²SCAN+rVV10": 0.041, "PBEsol": -0.014, "RPBE": -0.111}, "barrier for descending by exchange": {"r²SCAN+rVV10": 0.523, "PBEsol": 0.551, "RPBE": 0.488}, "Ehrlich–Schwoebel barrier, by exchange": {"r²SCAN+rVV10": -0.102, "PBEsol": -0.122, "RPBE": -0.071}, "energy at the step's foot, from the terrace": {"r²SCAN+rVV10": -0.373, "PBEsol": -0.357, "RPBE": -0.257}, "adsorption energy at the step's foot": {"r²SCAN+rVV10": -3.806, "PBEsol": -3.747, "RPBE": -2.784}}, "agreement_between_methods": ["The barrier for hopping along the step's foot spans 0.057 eV among these 3 methods, or 14% of their mean size.", "They disagree on the sign of the Ehrlich–Schwoebel barrier, by a hop.", "The adsorption energy at the step's foot spans 1.022 eV among these 3 methods, or 30% of their mean size.", "Of descent by a hop and descent by exchange, descent by a hop is lower in RPBE, while descent by exchange is lower in r²SCAN+rVV10 and PBEsol."], "rates_per_second": {"about": "At 25, 100, 250 and 400 °C, for crossing one copy of that saddle from the site that its barrier counts from, by transition-state theory with no tunnelling or recrossing. Every method takes r²SCAN+rVV10's prefactors, which treat the adatom alone, on a held slab, as a quantum harmonic oscillator. The prefactors haven't been checked against measurements, and an error of 0.1 eV in a barrier changes a rate 49-fold at 25 °C and 5.6-fold at 400 °C.", "hopping on the terrace": {"prefactor": "3.7e12, 3.7e12, 3.7e12, 3.7e12 (from vibrations of 3.7, 3.8 and 5.1 THz at the site, and 3.5 and 5.7 THz across the saddle)", "r²SCAN+rVV10": "6.9e1, 9.8e3, 2.8e6, 6.5e7", "PBEsol": "4.8e1, 7.4e3, 2.3e6, 5.6e7", "RPBE": "6.0e3, 3.5e5, 3.6e7, 4.7e8", "fastest_over_slowest": "1.2e2, 47, 16, 8.5"}, "hopping along the step's foot": {"prefactor": "3.6e12, 3.6e12, 3.6e12, 3.6e12 (from vibrations of 3.5, 4.0 and 5.4 THz at the site, and 3.6 and 5.8 THz across the saddle)", "r²SCAN+rVV10": "1.9e5, 5.6e6, 2.6e8, 2.2e9", "PBEsol": "3.2e5, 8.4e6, 3.4e8, 2.7e9", "RPBE": "1.8e6, 3.3e7, 9.1e8, 5.7e9", "fastest_over_slowest": "9.2, 5.9, 3.5, 2.7"}, "descending by a hop": {"prefactor": "4.0e12, 4.0e12, 4.0e12, 4.0e12 (from vibrations of 3.8, 4.0 and 5.3 THz at the site, and 3.5 and 5.9 THz across the saddle)", "r²SCAN+rVV10": "2.2e1, 4.1e3, 1.5e6, 4.1e7", "PBEsol": "2.9e1, 5.1e3, 1.8e6, 4.7e7", "RPBE": "1.1e5, 3.6e6, 1.9e8, 1.8e9", "fastest_over_slowest": "4.8e3, 8.8e2, 1.3e2, 43"}, "descending by exchange": {"prefactor": "3.7e12, 3.7e12, 3.7e12, 3.7e12 (assumed to be that for hopping on the terrace, so these rates may be tenfold off or more)", "r²SCAN+rVV10": "5.4e3, 3.2e5, 3.4e7, 4.5e8", "PBEsol": "1.8e3, 1.3e5, 1.8e7, 2.8e8", "RPBE": "2.1e4, 9.5e5, 7.3e7, 8.2e8", "fastest_over_slowest": "12, 7.1, 4, 3"}}, "sites_and_saddles_in_r²SCAN+rVV10": {"terrace site": {"nearest_neighbours_A": "2 Cu at 2.38, 2 Cu at 2.39", "distance_beyond_the_edge's_row_A": -3.71, "height_over_the_edge's_row_A": 1.6, "most_displaced_atom_of_the_slab": "Cu, by 0.05 Å", "adatom's_Bader_charge_e": -0.03, "adatom's_Hirshfeld_moment_muB": 0.0, "change_in_the_work_function_eV": -0.13, "atoms_around_the_adatom_A": "Cu 0.00 0.00 0.00; Cu 1.27 -1.00 -1.74; Cu -1.31 1.45 -1.37; Cu 1.25 1.56 -1.32; Cu -1.29 -1.03 -1.73; Cu -0.01 0.52 -3.30; Cu 2.50 0.52 -3.29; Cu -0.01 -1.97 -3.68; Cu -2.53 0.52 -3.29; Cu -0.03 3.00 -2.93"}, "saddle on the terrace": {"energy_over_the_terrace_site_eV": 0.635, "nearest_neighbours_A": "1 Cu at 2.28, 1 Cu at 2.29", "distance_beyond_the_edge's_row_A": -3.73, "height_over_the_edge's_row_A": 1.86, "most_displaced_atom_of_the_slab": "Cu, by 0.07 Å", "adatom's_Bader_charge_e": 0.01, "adatom's_Hirshfeld_moment_muB": 0.0, "change_in_the_work_function_eV": -0.21, "adatom's_rough_share_of_the_motion_along_the_path": 0.94, "atoms_around_the_adatom_A": "Cu 0.00 0.00 0.00; Cu 0.00 1.54 -1.69; Cu 0.00 -0.98 -2.06; Cu -2.48 -0.90 -1.96; Cu 2.49 -0.91 -1.96; Cu -2.49 1.60 -1.57; Cu 2.49 1.59 -1.57; Cu -1.27 0.58 -3.57; Cu 1.28 0.58 -3.57; Cu 0.00 3.99 -1.26; Cu 0.00 -3.42 -2.40"}, "site at the brink": {"energy_over_the_terrace_site_eV": 0.01, "nearest_neighbours_A": "1 Si at 2.28, 1 Cu at 2.37, 1 Cu at 2.39, 1 Cu at 2.44", "distance_beyond_the_edge's_row_A": -1.1, "height_over_the_edge's_row_A": 1.52, "most_displaced_atom_of_the_slab": "Cu, by 0.12 Å", "adatom's_Bader_charge_e": -0.09, "adatom's_Hirshfeld_moment_muB": 0.0, "change_in_the_work_function_eV": -0.14, "atoms_around_the_adatom_A": "Cu 0.00 0.00 0.00; Si 1.17 1.40 -1.36; Cu 1.19 -1.14 -1.70; Cu -1.49 1.35 -1.30; Cu -1.36 -1.17 -1.66; Cu -0.12 0.42 -3.25; Cu -0.12 2.91 -2.73; Cu 2.40 0.41 -3.23; Cu 3.67 1.33 -1.32; Cu -0.11 -2.08 -3.61"}, "saddle of the descent by a hop": {"energy_over_the_terrace_site_eV": 0.675, "nearest_neighbours_A": "1 Si at 2.20, 1 Cu at 2.35", "distance_beyond_the_edge's_row_A": 0.73, "height_over_the_edge's_row_A": 1.68, "most_displaced_atom_of_the_slab": "Cu, by 0.12 Å", "adatom's_Bader_charge_e": -0.13, "adatom's_Hirshfeld_moment_muB": 0.0, "change_in_the_work_function_eV": -0.34, "adatom's_rough_share_of_the_motion_along_the_path": 0.98, "atoms_around_the_adatom_A": "Cu 0.00 0.00 0.00; Si -1.16 -0.43 -1.82; Cu 1.52 -0.47 -1.73; Cu 0.15 1.14 -3.17; Cu -1.12 -2.86 -2.13; Cu 1.40 -2.94 -2.15; Cu 0.16 -1.36 -3.66; Cu -3.66 -0.47 -1.76; Cu -2.36 1.14 -3.18"}, "saddle of the descent by exchange": {"energy_over_the_terrace_site_eV": 0.533, "nearest_neighbours_A": "1 Si at 2.21, 1 Cu at 2.29, 1 Cu at 2.36, 1 Cu at 2.54, 1 Cu at 2.63", "distance_beyond_the_edge's_row_A": -0.69, "height_over_the_edge's_row_A": 0.77, "most_displaced_atom_of_the_slab": "Si, by 1.25 Å, with its neighbours 1 Cu at 2.21, 1 Cu at 2.24, 1 Cu at 2.38, 1 Cu at 2.44 Å", "adatom's_Bader_charge_e": -0.15, "adatom's_Hirshfeld_moment_muB": 0.0, "change_in_the_work_function_eV": 0.06, "adatom's_rough_share_of_the_motion_along_the_path": 0.51, "atoms_around_the_adatom_A": "Cu 0.00 0.00 0.00; Si 0.95 1.97 -0.28; Cu 0.72 -1.91 -1.04; Cu -2.12 0.84 -0.61; Cu -0.61 -0.12 -2.46; Cu -1.80 -1.64 -0.97; Cu 1.84 -0.11 -2.47; Cu -0.61 2.38 -2.03; Cu 3.12 0.91 -0.61; Cu 3.18 -1.62 -1.02; Cu 1.95 2.40 -2.24; Cu -0.61 -2.62 -2.94; Cu -3.14 -0.10 -2.59"}, "site at the step's foot": {"energy_over_the_terrace_site_eV": -0.373, "nearest_neighbours_A": "2 Cu at 2.38, 1 Si at 2.39, 2 Cu at 2.48", "distance_beyond_the_edge's_row_A": 2.44, "height_over_the_edge's_row_A": -0.08, "most_displaced_atom_of_the_slab": "Cu, by 0.11 Å", "adatom's_Bader_charge_e": 0.01, "adatom's_Hirshfeld_moment_muB": 0.0, "change_in_the_work_function_eV": -0.08, "atoms_around_the_adatom_A": "Cu 0.00 0.00 0.00; Cu 1.31 -0.85 -1.80; Cu -1.31 -0.85 -1.79; Si 0.00 -2.37 -0.32; Cu -1.26 1.63 -1.38; Cu 1.25 1.65 -1.38; Cu 0.00 0.67 -3.35; Cu 2.52 -2.42 -0.28; Cu -2.53 -2.42 -0.28; Cu 0.00 -1.80 -3.75; Cu 1.26 -3.33 -2.20; Cu -1.26 -3.34 -2.20"}, "saddle along the step's foot": {"energy_over_the_terrace_site_eV": 0.057, "nearest_neighbours_A": "1 Cu at 2.26, 1 Cu at 2.45, 1 Cu at 2.49", "distance_beyond_the_edge's_row_A": 2.21, "height_over_the_edge's_row_A": 0.17, "most_displaced_atom_of_the_slab": "Cu, by 0.25 Å", "adatom's_Bader_charge_e": 0.06, "adatom's_Hirshfeld_moment_muB": 0.0, "change_in_the_work_function_eV": -0.09, "adatom's_rough_share_of_the_motion_along_the_path": 0.93, "atoms_around_the_adatom_A": "Cu 0.00 0.00 0.00; Cu -0.30 -0.60 -2.16; Cu 1.01 -2.18 -0.46; Cu -0.29 1.89 -1.60; Si -1.47 -2.03 -0.51; Cu 2.22 -0.53 -1.86; Cu 2.20 1.92 -1.59; Cu -2.79 -0.54 -1.93; Cu -2.80 1.92 -1.63; Cu 0.99 0.94 -3.57; Cu -0.27 -3.08 -2.42; Cu -1.56 0.96 -3.58; Si 3.52 -2.12 -0.58"}}, "clean_surface": {"work_function_eV": {"r²SCAN+rVV10": 4.66, "PBEsol": 4.66, "RPBE": 4.36}}, "free_atom": {"moment_muB": {"r²SCAN+rVV10": 1.0, "PBEsol": 1.0, "RPBE": 1.0}}, "run_times": ["r²SCAN+rVV10 relaxation of a bulk metal in the DFT code (1 atoms): 8 s on 8 vCPUs (AMD EPYC).", "r²SCAN+rVV10 relaxation of a clean slab (80 atoms): 446 s on 16 vCPUs (AMD EPYC).", "search for sites and paths on the learned potential PET-MAD-S v1.6.0 (81 atoms): 483 s on 8 vCPUs (AMD EPYC).", "r²SCAN+rVV10 single points that steer the search in the DFT code, 7 runs (81 atoms): 43 to 181 s each on 16 vCPUs (AMD EPYC).", "search for sites and paths on the learned potential PET-MAD-S v1.6.0, corrected to the DFT points so far, 5 runs (81 atoms): 247 to 737 s each on 8 vCPUs (AMD EPYC, Intel Xeon).", "r²SCAN+rVV10 points that settle a minimum, and its search for lower states, in the DFT code, 5 runs (81 atoms): 392 to 519 s each on 16 vCPUs (AMD EPYC).", "r²SCAN+rVV10 points that settle a saddle, and its search for lower states, in the DFT code, 7 runs (81 atoms): 452 to 841 s each on 16 vCPUs (AMD EPYC).", "r²SCAN+rVV10 single point of a clean slab, with the search for lower states, in the DFT code (80 atoms): 658 s on 16 vCPUs (AMD EPYC).", "r²SCAN+rVV10 states of a free atom in the DFT code (1 atoms): 31 s on 8 vCPUs (AMD EPYC).", "r²SCAN+rVV10 single points for the adatom's vibrations in the DFT code, 6 runs (81 atoms): 246 to 302 s each on 16 vCPUs (AMD EPYC).", "PBEsol relaxation of a bulk metal in the DFT code (1 atoms): 7 s on 8 vCPUs (AMD EPYC).", "PBEsol relaxation of a clean slab, 2 runs (80 atoms): 57 to 310 s each on 16 vCPUs (AMD EPYC).", "PBEsol single point of a clean slab, with the search for lower states, in the DFT code (80 atoms): 308 s on 16 vCPUs (AMD EPYC).", "PBEsol states of a free atom in the DFT code (1 atoms): 11 s on 8 vCPUs (AMD EPYC).", "PBEsol points that settle a minimum, and its search for lower states, in the DFT code, 3 runs (81 atoms): 273 to 331 s each on 16 vCPUs (AMD EPYC).", "PBEsol points that settle a saddle, and its search for lower states, in the DFT code, 6 runs (81 atoms): 248 to 461 s each on 16 vCPUs (AMD EPYC).", "RPBE relaxation of a bulk metal in the DFT code (1 atoms): 6 s on 8 vCPUs (AMD EPYC).", "RPBE relaxation of a clean slab, 2 runs (80 atoms): 50 to 380 s each on 16 vCPUs (AMD EPYC).", "RPBE single point of a clean slab, with the search for lower states, in the DFT code (80 atoms): 346 s on 16 vCPUs (AMD EPYC).", "RPBE states of a free atom in the DFT code (1 atoms): 11 s on 8 vCPUs (AMD EPYC).", "RPBE points that settle a minimum, and its search for lower states, in the DFT code, 3 runs (81 atoms): 310 to 411 s each on 16 vCPUs (AMD EPYC).", "RPBE points that settle a saddle, and its search for lower states, in the DFT code, 6 runs (81 atoms): 371 to 548 s each on 16 vCPUs (AMD EPYC)."]}